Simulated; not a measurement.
{"formula": "Ca2SiO3(OH)2", "space_group": "Pbca", "property": "spin–orbit splittings at the band edges", "method": {"name": "r²SCAN with spin–orbit coupling", "program": "dft", "known_error": "In our tests on 11 semiconductors with no atom heavier than tellurium, r²SCAN's split-off energies were typically 5% under the measured ones (in Carrier and Wei, arXiv:cond-mat/0403409), while its gaps are usually too narrow, and its spin splittings have had only one test against measurement (Sakano et al., arXiv:1205.3005)."}, "notes": ["The bands, and so the gap, were made self-consistent with spin–orbit coupling, with no atom moved.", "The crystal has an inversion, which with time reversal keeps every level twofold, so no band's spins are split.", "The remaining notes are on the crystal's structure and ground state.", "The gap in r²SCAN is typically 20 to 30% too narrow, by our tests."], "structure": {"cell": {"a": 9.169, "b": 10.652, "c": 9.439}, "sites": [["Ca", "8c", 0.0054, 0.1117, 0.1546], ["Ca", "8c", 0.1695, 0.0688, 0.5164], ["H", "8c", 0.0587, 0.6204, 0.7614], ["H", "8c", 0.1002, 0.6766, 0.0688], ["Si", "8c", 0.2133, 0.1594, 0.8317], ["O", "8c", 0.0476, 0.6046, 0.1051], ["O", "8c", 0.0992, 0.1909, 0.7054], ["O", "8c", 0.1382, 0.0645, 0.9453], ["O", "8c", 0.1529, 0.5726, 0.7521], ["O", "8c", 0.2066, 0.7207, 0.4]], "relaxed_in": "r²SCAN", "starting_structure": "a measured one from the Crystallography Open Database"}, "values": {"r²SCAN_gap_without_the_coupling_eV": 5.42, "r²SCAN_gap_with_the_coupling_eV": 5.42, "valence_top_at": "Γ", "conduction_bottom_at": "Γ", "valence_spin_splitting_meV": 0, "valence_spin_splitting_coefficient_α_eV_Å": 0, "conduction_spin_splitting_meV": 0, "conduction_spin_splitting_coefficient_α_eV_Å": 0}, "ground_state": {"method": "r²SCAN", "program": "dft", "energy_above_hull_meV_per_atom": 0, "magnetic_order": "none"}, "notes_on_the_results": {"notes": ["Without the coupling, neither edge is a threefold level that lies clear of the other bands, so no split-off energy is given."]}, "run_times": {"this_property": ["r²SCAN+SOC single point with band energies (80 atoms, 3×3×3 k-mesh, with a search for the band edges over many further k-points): 1.9 min on 16 vCPUs (AMD EPYC)."]}}